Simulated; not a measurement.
{"formula": "TlCl", "space_group": "Cmcm", "property": "quasiparticle band gap", "method": {"name": "G₀W₀ from r²SCAN, without phonons or spin–orbit coupling, but for the values that name the coupling", "program": "dft", "known_error": "In our tests on nine simple compounds of Tl, Pb or Bi, G₀W₀ from r²SCAN was 0.3 eV too wide on average with spin–orbit coupling."}, "notes": ["For the gap with spin–orbit coupling, each band edge is moved as the coupling moves it in r²SCAN.", "Excitons absorb light below this gap: in our calculations on halides by 0.1 eV in a network with a narrow gap, as in PbI₂, and by 0.5 to 2.3 eV where the gap is wide or the complexes are separate, as in NaCl, LiF and Cs₂TiBr₆.", "The DFT code gives the quasiparticle levels, and our own scripts extrapolate them in plane waves and k-points and interpolate them onto a denser mesh of k-points.", "Coordinates of k are in the reciprocal axes of the conventional cell.", "The remaining notes are on the crystal's structure and ground state.", "A real form can lie above another if it is made at high pressure or temperature. DFT can also misrank two forms, as r²SCAN puts rutile above anatase, and hcp Co above bcc."], "structure": {"cell": {"a": 4.131, "b": 11.875, "c": 4.788}, "sites": [["Tl", "4c", 0, 0.1107, 0.25], ["Cl", "4c", 0, 0.3606, 0.25]], "relaxed_in": "r²SCAN+rVV10", "starting_structure": "a calculated one from the Materials Project"}, "values": {"band_gap_eV": 3.99, "gap_type": "indirect", "valence_top_at": "near k = (0, 1, 0.41)", "conduction_bottom_at": "near k = (0.45, 0, 0)", "least_direct_gap_eV": 4.08, "least_direct_gap_at": "near k = (0, 1, 0.4)", "numerical_error_eV": 0.09, "quasiparticle_weight_at_valence_top": 0.79, "quasiparticle_weight_at_conduction_bottom": 0.83, "gap_between_the_same_states_in_r²SCAN_eV": 2.64, "gap_between_the_same_states_with_bare_exchange_eV": 8.2, "band_gap_with_spin_orbit_eV": 3.74, "least_direct_gap_with_spin_orbit_eV": 3.87}, "measured": ["Measured on TlCl (Pm-3m): band gap 3.22 eV (indirect).", "Measured on TlCl (cubic, Pm-3m): band gap 3.2 eV.", "Measured on TlCl (CsCl structure, Pm-3m): smallest direct gap 3.41 eV (4.2 K, X6+ to X6-).", "Measured on TlCl (Pm-3m): smallest direct gap 3.42 eV."], "ground_state": {"method": "r²SCAN+rVV10", "program": "dft", "energy_above_hull_meV_per_atom": 14, "band_gap_eV": 2.58, "band_gap_with_spin_orbit_eV": 2.34, "magnetic_order": "none"}, "notes_on_the_results": {"notes": ["G₀W₀ starts from r²SCAN without rVV10, whose gap on this structure is 2.64 eV.", "On 75 k-points, with the screening and the empty bands cut off at 100 eV, G₀W₀'s gap is an unconverged 3.61 eV. Extrapolating the mesh, from 48 and 75 points, changes that by +0.02 eV. Extrapolating the basis, by runs with harder PAW files and cutoffs of up to 260 eV on a coarser mesh, and by a remainder that is fitted to higher cutoffs in small cells, changes it by +0.36 eV. An edge lies between the mesh's points, where the correction is interpolated. The numerical error is about ±0.09 eV, mostly from the basis.", "The remaining notes are on the crystal's structure and ground state.", "The crystal lies 14 meV per atom above another structure of this formula, a measured one (COD 9008794) in space group Pm-3m."]}, "run_times": {"this_property": ["G₀W₀@r²SCAN quasiparticle energies with their ground state, 6 runs (4 atoms): from 10 s (2×2×2 k-mesh, 287 bands, 100 eV screening cutoff) to 76 s (2×2×2 k-mesh, 1,146 bands, 260 eV screening cutoff) on 4 vCPUs (Intel Xeon), summing to 3.1 min.", "r²SCAN+rVV10 single point with band energies, 2 runs (4 atoms, 72 k-points): 7 s (bands at 5 k-points) and 13 s (bands at 26 k-points) on 4 vCPUs (Intel Xeon).", "r²SCAN single point, 2 runs (4 atoms): 7 s (72 k-points) and 9 s (320 k-points) on 4 vCPUs.", "r²SCAN single point with band energies, 2 runs (4 atoms, 72 k-points): 7 s (bands at 16 k-points) and 9 s (bands at 105 k-points) on 4 vCPUs (AMD EPYC).", "r²SCAN+SOC single point with band energies (4 atoms, 72 k-points, with a search for the band edges over many further k-points): 6 s on 16 vCPUs (Intel Xeon).", "r²SCAN single point with band energies (4 atoms, 72 k-points, bands at 2 k-points): 7 s on 4 vCPUs (Intel Xeon).", "Together these used 18 vCPU-minutes."]}}